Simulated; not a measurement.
{"material": "amorphous Ge₃₆Sb₁₈Si₁₅Se₃₁", "family": "infrared chalcogenide glasses", "design": {"base": "Ge", "second": "Se", "second_percent": 31, "third": "Si", "third_percent": 15, "fourth": "Sb", "fourth_percent": 18}, "nominal_atomic_percent": {"Ge": 36.0, "Sb": 18.0, "Se": 31.0, "Si": 15.0}, "method": "One cell of this glass, which learned potentials quenched from the melt and DFT then relaxed. One cell's values scatter about the glass's. The melts were cooled under a load, which was chosen to bring six trial glasses near their measured densities. So fast a quench leaves more disorder than a real glass has, and the composition may really crystallise or unmix. VASP then calculated the cells in r²SCAN+rVV10 at one k-point, without spin. A cell counts as relaxed if no force is over 0.15 eV/Å. A learned potential proposes how the ions follow a strain or a field, and directions in which it slides are pinned. That can leave one cell's modulus a fifth too high. The moduli are Voigt's averages, an upper bound. Neighbours are counted within 0.4 Å of the sum of their covalent radii but not across four-membered rings, and their means are over the atoms. The mean bond length averages each kind of bond's median. The formation energy is from the elements' crystals and molecules, whose runs had their own cutoff and k-meshes, with no correction. The electrons' responses are plain r²SCAN's. The spectrum is of independent electrons on a finer mesh, with the empty bands raised by HSE06's shift. Tauc's line is fitted where α is 100,000 to 400,000 per cm. The index is at 1550 nm, from that spectrum alone. The index leaves out the defects' absorption, below the Tauc gap or under 0.25 eV in r²SCAN. A nearly gapless cell's index can be a fifth from the others'.", "check_against_measurements": {"summary": "Against measurements on chalcogenide films and glasses, this method's mean error, and its root-mean-square error in a change, were: density 3% low and 4% (32 cases, and 1 with no value); Young's modulus 14% low and 20% (32 cases); index 7% high and 11% (18 cases); dielectric constant κ 4% high and 24% (8 cases, and 2 with no value); Tauc gap 22% low and 29% (27 cases). Over amorphous materials of all sorts, they were 1% high and 2% for 50 bond lengths, and 1% high and 13% for 53 coordination numbers. Between like materials the Tauc gap did no better than predicting no change. There were too few cases to judge dielectric constant κ. No formation energy or thermal conductivity was compared.", "properties": {"density": {"bar": "met", "least_change_taken_as_resolved": "10%"}, "Young's modulus": {"bar": "missed, with an error in a change of 20%, against a bar of 13% and 44% for predicting no change", "least_change_taken_as_resolved": "22%"}, "refractive index": {"bar": "missed, with an error in a change of 11%, against a bar of 3.5% and 22% for predicting no change", "least_change_taken_as_resolved": "13%"}, "mean bond length": {"bar": "missed, with an error in a change of 2.7% among films, against a bar of 2% and 22% for predicting no change", "least_change_taken_as_resolved": "4%"}, "mean coordination number": {"bar": "missed, with an error in a change of 13% (15% among films), against a bar of 10% and 69% for predicting no change", "least_change_taken_as_resolved": "17%"}}, "failed": {"Tauc gap, between like materials": "an error in a change of 29%, against a bar of 9% and 24% for predicting no change"}}, "atoms_in_the_cell": {"Ge": 36, "Sb": 18, "Se": 31, "Si": 15}, "density_g_per_cm3": 4.757, "youngs_modulus_gpa": 43.483, "mean_coordination": 3.24, "mean_bond_length_angstrom": 2.508, "formation_energy_ev_per_atom": -0.055, "bulk_modulus_gpa": 28.497, "shear_modulus_gpa": 17.453, "failures": [], "structure_from_the_learned_potential": {"cubic_cell_side_angstrom": 13.918, "positions_angstrom": {"Ge": [[10.509, 4.807, 0.019], [2.657, 9.095, 1.5], [9.386, 8.511, 7.585], [8.016, 7.437, 3.953], [6.695, 3.639, 2.744], [6.661, 9.479, 3.655], [8.069, 13.73, 2.552], [2.408, 5.36, 13.329], [10.875, 5.761, 7.824], [0.801, 4.902, 1.18], [8.023, 11.088, 4.915], [6.903, 10.006, 1.252], [7.579, 10.121, 7.139], [11.818, 9.089, 6.863], [1.967, 6.346, 9.879], [10.19, 10.662, 3.755], [5.165, 6.63, 1.497], [4.474, 6.072, 9.698], [8.339, 2.166, 1.702], [12.217, 1.735, 1.43], [7.642, 11.581, 9.065], [13.362, 7.678, 12.713], [11.947, 13.887, 3.121], [12.452, 10.586, 4.813], [4.491, 9.078, 4.725], [6.563, 12.475, 1.038], [13.895, 12.744, 4.286], [4.655, 2.619, 1.736], [10.171, 12.518, 2.159], [12.144, 3.102, 4.783], [5.819, 6.659, 7.638], [6.057, 3.977, 12.598], [7.818, 2.261, 13.179], [0.842, 6.388, 6.294], [3.446, 7.394, 3.114], [8.566, 6.348, 0.217]], "Sb": [[2.065, 7.748, 12.224], [12.521, 6.333, 0.91], [13.289, 9.22, 9.191], [7.264, 10.587, 11.446], [4.7, 3.479, 10.348], [8.376, 6.254, 6.438], [10.319, 8.19, 2.869], [12.182, 6.851, 10.378], [9.592, 8.238, 10.327], [4.908, 8.783, 13.861], [10.252, 12.491, 13.449], [1.755, 5.344, 3.651], [1.836, 3.575, 11.529], [5.06, 9.189, 7.358], [5.878, 7.833, 11.245], [7.356, 13.435, 12.564], [9.213, 8.965, 0.332], [10.009, 3.219, 11.837]], "Se": [[11.02, 10.553, 10.43], [10.635, 1.18, 4.682], [0.741, 11.729, 7.675], [1.121, 4.238, 7.522], [1.611, 8.028, 8.14], [6.423, 3.013, 8.159], [2.793, 0.573, 9.009], [3.299, 11.187, 4.705], [0.868, 12.089, 1.949], [12.262, 6.784, 6.017], [1.292, 1.679, 3.153], [7.333, 13.361, 4.802], [7.346, 3.284, 5.037], [13.655, 8.845, 3.47], [4.466, 5.548, 5.978], [11.153, 3.35, 7.195], [8.703, 5.282, 10.413], [3.395, 11.286, 10.331], [10.989, 12.376, 7.034], [10.631, 4.722, 3.608], [4.172, 12.881, 1.247], [12.931, 9.939, 13.605], [6.218, 13.414, 8.536], [0.028, 1.078, 6.581], [10.362, 0.178, 10.208], [0.075, 12.813, 11.248], [3.759, 2.042, 5.533], [4.823, 0.441, 11.977], [11.484, 0.927, 13.228], [1.764, 1.638, 13.34], [13.184, 2.349, 10.089]], "Si": [[13.297, 2.866, 7.865], [1.68, 12.588, 9.601], [3.133, 3.047, 3.537], [10.438, 3.297, 1.863], [3.077, 11.284, 2.457], [0.359, 9.828, 1.516], [0.555, 2.52, 1.141], [7.349, 5.9, 12.126], [12.632, 0.146, 9.905], [4.471, 4.627, 0.383], [9.993, 12.13, 9.13], [4.49, 13.321, 10.039], [7.292, 5.933, 2.244], [12.985, 13.289, 7.739], [5.409, 3.466, 6.216]]}}, "structure_relaxed_by_dft": {"cubic_cell_side_angstrom": 13.889, "positions_angstrom": {"Ge": [[10.56, 4.771, 0.057], [2.717, 9.078, 1.499], [9.381, 8.561, 7.589], [8.051, 7.356, 3.983], [6.733, 3.574, 2.839], [6.671, 9.373, 3.615], [8.096, 13.692, 2.621], [2.479, 5.242, 13.164], [10.963, 5.789, 7.799], [0.878, 4.797, 1.058], [7.964, 11.04, 4.895], [6.959, 9.945, 1.213], [7.515, 10.087, 7.131], [11.811, 9.111, 6.865], [1.913, 6.392, 9.796], [10.174, 10.638, 3.81], [5.157, 6.489, 1.53], [4.48, 6.231, 9.695], [8.397, 2.12, 1.772], [12.3, 1.69, 1.446], [7.447, 11.624, 8.979], [13.345, 7.589, 12.703], [12.011, 13.83, 3.147], [12.44, 10.613, 4.844], [4.486, 9.022, 4.636], [6.638, 12.429, 1.051], [0.098, 12.716, 4.288], [4.702, 2.509, 1.812], [10.183, 12.488, 2.227], [12.119, 3.112, 4.762], [5.806, 6.684, 7.61], [6.147, 3.942, 12.666], [7.9, 2.22, 13.21], [0.923, 6.457, 6.267], [3.394, 7.296, 3.075], [8.633, 6.324, 0.289]], "Sb": [[2.08, 7.695, 12.186], [12.579, 6.255, 0.959], [13.215, 9.316, 9.223], [6.806, 10.839, 11.394], [4.733, 3.662, 10.44], [8.402, 6.302, 6.522], [10.373, 8.156, 2.949], [12.141, 6.87, 10.37], [9.531, 8.223, 10.315], [4.955, 8.621, 13.87], [10.329, 12.455, 13.476], [1.666, 5.269, 3.59], [1.91, 3.409, 11.316], [4.994, 9.21, 7.293], [6.037, 7.849, 11.239], [7.575, 13.405, 12.616], [9.335, 8.93, 0.394], [10.038, 3.226, 11.832]], "Se": [[10.793, 10.614, 10.466], [10.614, 1.171, 4.64], [0.642, 11.722, 7.637], [1.062, 4.271, 7.528], [1.562, 8.222, 8.155], [6.168, 2.879, 8.35], [2.609, 0.599, 9.035], [3.428, 11.229, 4.603], [0.915, 12.119, 1.859], [12.302, 6.812, 5.949], [1.385, 1.619, 3.105], [7.246, 13.313, 4.833], [7.328, 3.269, 5.194], [13.718, 8.898, 3.446], [4.424, 5.538, 6.002], [11.087, 3.381, 7.165], [8.683, 5.208, 10.354], [3.253, 11.323, 10.445], [10.84, 12.389, 7.006], [10.527, 4.68, 3.655], [4.233, 12.8, 1.006], [12.945, 9.884, 13.531], [5.812, 13.172, 8.172], [13.864, 1.081, 6.55], [10.18, 0.267, 10.112], [13.764, 12.781, 11.209], [3.676, 2.035, 5.578], [5.017, 0.617, 11.709], [11.506, 0.939, 13.194], [1.811, 1.519, 13.158], [13.069, 2.384, 10.061]], "Si": [[13.218, 2.884, 7.832], [1.533, 12.567, 9.614], [3.153, 3.061, 3.552], [10.504, 3.247, 1.897], [3.148, 11.317, 2.359], [0.407, 9.855, 1.459], [0.672, 2.418, 1.057], [7.439, 5.866, 12.149], [12.461, 0.195, 9.872], [4.465, 4.492, 0.415], [9.805, 12.158, 9.088], [4.385, 13.307, 9.957], [7.311, 5.854, 2.278], [12.851, 13.286, 7.71], [5.318, 3.442, 6.29]]}}, "run_times": ["melt and quench on a learned NEP in LAMMPS, and an anneal on PET-MAD-S 1.6, 6 runs (100 atoms): 1,288 to 1,555 s each on 4 vCPUs (AMD EPYC).", "r²SCAN+rVV10 relaxation in VASP, 6 runs (100 atoms): 268 to 971 s each on 16 vCPUs (AMD EPYC, Intel Xeon).", "r²SCAN response to a field in VASP, 4 runs (100 atoms): 1,477 to 7,176 s each on 16 vCPUs (AMD EPYC, Intel Xeon).", "r²SCAN+rVV10 force constants in VASP, 4 runs (100 atoms): 368 to 958 s each on 16 vCPUs (AMD EPYC, Intel Xeon).", "r²SCAN+rVV10 elastic constants in VASP, 6 runs (100 atoms): 667 to 1,630 s each on 16 vCPUs (AMD EPYC, Intel Xeon).", "HSE06 levels in VASP, 4 runs (100 atoms): 123 to 240 s each on 16 vCPUs (AMD EPYC, Intel Xeon).", "r²SCAN optical spectrum in VASP, 4 runs (100 atoms): 398 to 527 s each on 16 vCPUs (AMD EPYC, Intel Xeon)."]}